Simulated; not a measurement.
{"formula": "Ag2CdGeS4", "space_group": "Pmn2_1", "property": "Bader charges", "method": {"name": "r²SCAN, with Bader's analysis of the density", "program": "our DFT code", "known_error": "In our tests on over 100 crystals, our DFT code's and VASP's mean charges of an element differed by 0.01 e in the median, and by about 0.3 e at most, in perchlorates, where our DFT code's match a calculation with all the electrons."}, "notes": ["A Bader charge is not an oxidation state: in a salt it's usually smaller, and in an alloy it also counts how the atoms share the space.", "Our own script averages the atoms' charges, and gives any maximum of the density on a bond between two like atoms of a non-metal or metalloid to those atoms.", "The remaining notes are on the crystal's structure and ground state.", "r²SCAN puts Cu's and Ag's filled d levels too high, so such a compound's gap is typically 0.6 to 1.1 eV too narrow, and can close."], "values": {"mean_charges_e": {"Ag": 0.44, "Cd": 0.96, "Ge": 1.43, "S": -0.82}, "mean_basin_volumes_Å3": {"Ag": 22.3, "Cd": 20.3, "Ge": 13.1, "S": 26.5}}, "structure": {"cell": {"a": 7.785, "b": 7.102, "c": 6.654}, "sites": [["Ag", "4b", 0.2411, 0.1729, 0], ["Cd", "2a", 0, 0.3583, 0.4805], ["Ge", "2a", 0, 0.6739, 0.9847], ["S", "2a", 0, 0.3818, 0.8652], ["S", "2a", 0, 0.6802, 0.3191], ["S", "4b", 0.2318, 0.8313, 0.8779]], "relaxed_in": "r²SCAN", "starting_structure": "a calculated one from the Materials Project"}, "ground_state": {"method": "r²SCAN", "program": "our DFT code", "energy_above_hull_meV_per_atom": 0, "magnetic_order": "none"}, "run_times": {"this_property": ["Our DFT code, r²SCAN single point with Bader charges (16 atoms, 120 k-points): 52 s on 4 vCPUs (AMD EPYC)."]}}